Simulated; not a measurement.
{"formula": "SrCoN3", "space_group": "C2/m", "property": "lattice thermal conductivity", "of": {"temperature_K": 600}, "method": {"name": "the phonons' Boltzmann equation with three-phonon, four-phonon and isotope scattering but none by spins, and wave-like tunnelling between branches, on forces from r²SCAN", "program": "The DFT code, phono3py 4.13 and FourPhonon 1.3, with our own scripts for the force constants", "known_error": "In our tests near 300 K, some in PBEsol, crystals that were too anharmonic for this method or had imaginary modes came out at 0.3 to 4 times the measured value."}, "notes": ["The crystal is taken as perfectly ordered, and any mixing of its elements on one kind of site, as in a solid solution, would usually lower the conductivity, and greatly if their masses differ widely.", "An element's sites are numbered in the order in which the structure lists them.", "Wavevectors q are in the reciprocal axes of the conventional cell.", "The remaining notes are on the crystal's structure and ground state.", "r²SCAN can choose the wrong magnetic order, or give one to a crystal that really has none."], "caution": "Some of these results are doubtful; see the notes after them.", "structure": {"cell": {"a": 11.33, "b": 4.002, "c": 7.525, "beta": 103.29}, "sites": [["Sr", "4i", 0.1776, 0, 0.2886], ["Co", "4i", 0.4613, 0, 0.3533], ["N", "4i", 0.3534, 0, 0.971], ["N", "4i", 0.3786, 0, 0.5331], ["N", "4i", 0.3968, 0, 0.127]], "relaxed_in": "r²SCAN", "starting_structure": "a calculated one from the Alexandria database"}, "values": {"conductivity_W_per_m_K": null}, "ground_state": {"method": "r²SCAN", "program": "dft", "energy_above_hull_meV_per_atom": 0, "magnetic_order": "antiferromagnetic"}, "notes_on_the_results": {"notes": ["Those differ slightly, which adds to the error of any difference between the runs, and can by itself fail a check.", "The conductivity isn't settled, since the calculation gives its phonons a mean width of 21.0% of their frequencies, counting none as over 100%, which is too wide for the method, whose limit is 8%. That width may be the method's error, since the crystal has stiff bonds, with phonons up to 1929 cm⁻¹, and where such bonds swing, as in a molecular ion, this method can overstate four-phonon scattering. Without four-phonon scattering, whose calculated rates are unsure once they are so high, the mean width would be 4.4%. The fitted force constants give no imaginary phonon.", "The solution itself came to 1.00 W/(m K), as a mean over directions. That and the figures below may be far off, and count as no values. In our tests, crystals that were too anharmonic mostly came out at 0.4 to 0.9 times their measured conductivities, but CuI at 4 times. The force constants were fitted to the forces in 64 randomly displaced supercells, with Born charges found by perturbation theory with PBEsol+U, on the crystal as relaxed in that, with a U of 3.32 eV on Co.", "By direction, the solution came to 1.12 W/(m K) along a, 0.46 along b and 1.35 along c, and its principal values are 0.46, 1.06 and 1.49. The lowest lies along b.", "The forces are those of the antiferromagnetic state that was calculated, at 0 K. Its spins then have less symmetry than the crystal, so the fit averages the force constants over their domains, and misses the harmonic forces by 1.6%. Heat that the spins carry is left out, and so is their scattering of phonons. That scattering would lower the lattice's part, above all where the spins are disordered. In our test at 300 K, MnF₂, MnO and MnTe, and NiO and Fe₂O₃ with a U, came out at 0.7 to 1.4 times their measured conductivities, but Cr₂O₃ at 3.4 times.", "The heat capacity is 2.23 MJ/(m³ K). In displacements as large as classical thermal motion's, the cubic forces are 25% of the harmonic ones. The strongest bonds set that figure, which says little of a loosely held atom. Over all the modes, most of which carry little heat, the phonons' widths are on average 21.0% of their frequencies, and would be 4.4% without four-phonon scattering. Four-phonon collisions make 52% of the scattering of those that carry the heat.", "Half of the heat is carried by phonons below 40 cm⁻¹, and nine tenths below 115, in a spectrum that reaches 1929 and whose widest gap runs from 750 to 1804. Half is carried by free paths of over 6.4 nm, in modes that hold 0.61% of the heat capacity. Half is carried by phonons that are faster than 2.6 km/s, and half by those that live longer than 2.1 ps. These medians follow whichever modes still carry the heat, so more scattering can raise them. Those figures are of the mean over directions. In the worst one, half of the heat is carried by modes that hold 0.41% of the heat capacity, and the carriers' velocities have a median component that way of 1.4 km/s, and their lifetimes a median of 2.1 ps. In the best, those are 0.26%, 2.5 km/s and 1.9 ps.", "By frequency, in steps of 20 cm⁻¹ from zero, the shares of the heat are 14, 35, 21, 11, 5, 5, 3 and 2%, with 4% above 160. By branch, counted from the lowest at each wavevector, the first 6 carry 24, 32, 26, 3, 3 and 3%, and the other 24 together 9%.", "These are the 8 modes with the largest shares of the heat on this mesh of 910 wavevectors, each with its number of equivalent wavevectors, its frequency, speed and lifetime, and their joint share: branch 3 at q = (1/5, 0, 0), ×2, 31 cm⁻¹, 5.1 km/s, 16 ps, 6.8%; branch 2 at q = (1/5, 0, 0), ×2, 12 cm⁻¹, 4.3 km/s, 15 ps, 4.8%; branch 3 at q = (1/5, 1/13, 0), ×4, 36 cm⁻¹, 4.3 km/s, 4.0 ps, 2.3%; branch 1 at q = (1/5, 1/13, 0), ×4, 16 cm⁻¹, 3.1 km/s, 7.1 ps, 2.1%; branch 1 at q = (0, 1/13, 1/7), ×4, 14 cm⁻¹, 2.3 km/s, 9.8 ps, 1.7%; branch 3 at q = (1/5, 0, −1/7), ×2, 36 cm⁻¹, 5.0 km/s, 3.4 ps, 1.5%; branch 1 at q = (0, 0, 1/7), ×2, 10 cm⁻¹, 2.7 km/s, 11 ps, 1.5%; branch 2 at q = (1/5, 1/13, −1/7), ×4, 26 cm⁻¹, 3.0 km/s, 5.3 ps, 1.4%. The modes nearest Γ also stand for the longer waves that the mesh misses, so their shares, and those of the lowest frequencies, depend on the mesh. The four-phonon rates are sampled at random, so the lifetime and share of a mode that is scattered mostly that way can be far off.", "It would be 107% higher without four-phonon scattering, the same with one isotope of each element, and the same by relaxation times, which treat every collision as resisting the flow. The rise without four-phonon scattering is more than those collisions' share suggests, partly since it rests on modes with little other scattering, which are sampled coarsely. Tunnelling between modes gives 45% of it, or 0.45 W/(m K), which is left out of the shares of the heat above. Our own correction for the longest sound waves, which phono3py's mesh samples poorly, gives 8% of the conductivity. In grains of 100 nm, whose walls scatter every phonon, it is 0.93 W/(m K), or 93% as much. That includes 0.45 W/(m K) of tunnelling, which was calculated again with the walls' scattering added to the modes' widths. Of the heat in those grains, tunnelling aside, half is carried below 44 cm⁻¹ and nine tenths below 123, and the lowest three branches carry 79%. With tunnelling, the conductivity within such a grain is 1.01 W/(m K) along a, 0.43 along b and 1.28 along c. Tunnelling isn't calculated again for the mean values without four-phonon scattering and with one isotope of each element, but is held at 0.45 W/(m K).", "By the fitted force constants, the lowest optical mode at Γ is 87 cm⁻¹, moving the atoms mostly along b, with 78% of its kinetic energy on Co and 20% on N (19% on N3); and the lowest mode of the waves that double the cell, at q = (0, 0, 1/2), is 29 cm⁻¹, moving the atoms mostly along a, with 53% of its kinetic energy on Sr, 35% on Co and 12% on N. Under 40 cm⁻¹ the fit can be off by tens of cm⁻¹, and can hide a weak instability. A mode can be low because its atoms are heavy, so these shares needn't show which atom is held most loosely.", "At 600 K its phonons are strongly damped. Heat then also shifts their frequencies, which is left out, and can change the value by a third or more. The widths and the four-phonon share may be too high, and the conductivity too low, since the crystal has stiff bonds, with phonons up to 1929 cm⁻¹, and where such bonds swing, as in a molecular ion, this method can overstate four-phonon scattering.", "A separate calculation of its harmonic spectrum, by frozen waves, found no imaginary mode at its own wavevectors.", "The remaining notes are on the crystal's structure and ground state.", "Without a U, the gap in r²SCAN of a compound with moments on an open d shell can be several times too narrow."]}, "run_times": {"this_property": ["Drawing of randomly displaced supercells: 2 s on 4 vCPUs (AMD EPYC).", "r²SCAN single point, 73 runs (spin-polarised): from 20 s (60 atoms, 6 k-points) to 1.9 min (100 atoms, 12 k-points) on 16 vCPUs (AMD EPYC), summing to 56 min.", "r²SCAN single point (100 atoms, 9 k-points, spin-polarised): 11 min on 16 vCPUs (AMD EPYC).", "PBEsol+U single point, 4 runs (20 atoms, spin-polarised): from 9 s (18 k-points, light settings) to 18 s (36 k-points) on 4 vCPUs (AMD EPYC), summing to 54 s.", "PBEsol+U single point, 2 runs (20 atoms, spin-polarised): 19 s (144 k-points) and 20 s (140 k-points) on 16 vCPUs (AMD EPYC).", "PBEsol+U search for the lowest filling of the orbitals, 2 runs (20 atoms, 12 k-points, spin-polarised, light settings): 10 to 22 s each on 4 vCPUs (AMD EPYC).", "PBEsol+U relaxation (20 atoms, 60 k-points, spin-polarised, 8 steps): 28 s on 16 vCPUs (AMD EPYC).", "PBEsol+U single point with band energies, 3 runs (20 atoms, 140 k-points, spin-polarised): from 17 s (bands at 15 k-points) to 46 s (bands at 227 k-points) on 16 vCPUs (AMD EPYC), summing to 97 s.", "PBEsol+U DFPT permittivity and Born charges with their ground state (20 atoms, 80 k-points, further k-points of its own for the field's response, spin-polarised): 3.1 min on 16 vCPUs (AMD EPYC).", "phono3py and FourPhonon, phonon Boltzmann transport with three-phonon scattering and randomly sampled four-phonon processes, after a fit of force constants to given forces (10 atoms, 910 three-phonon q-points): 4.0 min on 16 vCPUs (Intel Xeon).", "Together these used 20 vCPU-hours."]}}